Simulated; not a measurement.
{"formula": "Mn2Pd9Sb", "space_group": "P4/mmm", "property": "plasma frequency and Fermi velocity", "method": {"name": "r²SCAN", "program": "The DFT code and BoltzTraP2 26.3.1", "known_error": "In our tests on 28 metals, its plasma frequencies missed the measured ones by 13% in the median and were mostly too high, most of all in the magnets Fe and FeSn, at 1.7 and 2.6 times the measured."}, "notes": ["BoltzTraP2 interpolated the bands from 1800 irreducible k-points. The sums over the Fermi surface are at 300 K, without spin–orbit coupling. The plasma frequency is Drude's, unscreened. All electrons are taken to have one mean free path λ, which isn't calculated. Correlations that make electrons heavier are left out.", "These are the figures of the magnetic order that is given, and can change much with that order.", "The remaining notes are on the crystal's structure and ground state.", "r²SCAN can give a metal moments that are too large, or that the real one lacks, and can choose the wrong order."], "structure": {"cell": {"a": 3.96, "c": 11.709}, "sites": [["Mn", "2g", 0, 0, 0.3388], ["Pd", "1c", 0.5, 0.5, 0], ["Pd", "2e", 0, 0.5, 0.5], ["Pd", "2h", 0.5, 0.5, 0.3355], ["Pd", "4i", 0, 0.5, 0.1717], ["Sb", "1a", 0, 0, 0]], "relaxed_in": "r²SCAN", "starting_structure": "a calculated one from the Alexandria database"}, "values": {"plasma_frequency_eV": 3.69, "rms_fermi_velocity_1e5_m_per_s": 3.48, "resistivity_times_mean_free_path_1e-16_ohm_m2": 15.3, "lowest_plasma_frequency_eV": 3.56, "highest_plasma_frequency_eV": 3.76, "resistivity_times_mean_free_path_along_best_axis_1e-16_ohm_m2": 15.0, "resistivity_times_mean_free_path_along_worst_axis_1e-16_ohm_m2": 16.0, "spin_polarisation_of_current_percent": 22}, "ground_state": {"method": "r²SCAN", "program": "dft", "energy_above_hull_meV_per_atom": 13, "magnetic_order": "ferromagnetic"}, "notes_on_the_results": {"notes": ["The plasma frequency is 3.76 eV in the ab plane and 3.56 along c, with a root mean square of 3.69.", "The resistivity times λ is 15.0 × 10⁻¹⁶ Ω m² in the ab plane and 16.0 along c, with a harmonic mean of 15.3.", "The mean plasma frequency is 2.89 eV for the majority spin and 2.30 eV for the minority spin, which add in squares. In these sums the two spins have 0.26 and 0.40 states per eV and atom, with root-mean-square velocities of 4.35 and 2.78 × 10⁵ m/s. With one relaxation time, the current's spin polarisation is 22%, in favour of the majority spin."]}, "run_times": {"this_property": ["r²SCAN single point with band energies, 15 runs (12 atoms, 648 k-points, spin-polarised): from 28 s (bands at 300 k-points) to 74 s (bands at 320 k-points) on 16 vCPUs, summing to 10 min.", "BoltzTraP2, band interpolation and Boltzmann transport, 5 runs (12 atoms): from 10 s (17 bands, 56 irreducible k-points) to 32 s (19 bands, 1,800 irreducible k-points) on 4 vCPUs (AMD EPYC), summing to 77 s.", "Together these used 2.8 vCPU-hours."]}}